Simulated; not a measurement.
{"material": "amorphous Si₄₂Al₂₃Zr₂₃B₁₂ oxynitride with 44% N", "nominal_atomic_percent": {"Al": 9.22, "B": 4.81, "N": 26.37, "O": 33.56, "Si": 16.83, "Zr": 9.22}, "how_its_cells_were_made": "The learned potential PET-MAD-S 1.6 cooled 6 melts of about 100 atoms (starting temperature 4000 to 4400 K) at 110 to 120 K/ps, with its pressure corrected to DFT's, to 45% of their starting temperature, and then to 300 K in a few ps. VASP, in r²SCAN+rVV10 without spin, then relaxed each glass's atoms and volume at 0 K. Springs kept the hot anions from pairing. So fast a quench leaves more disorder than a real glass has, and the composition may really crystallise or unmix.", "cell": "Number 4 of 6. One cell's values scatter about the glass's.", "atoms_in_the_cell": {"Al": 9, "B": 4, "N": 27, "O": 33, "Si": 17, "Zr": 10}, "structure": {"method": "A learned potential's quench, last relaxed in r²SCAN+rVV10 by our DFT code.", "cubic_cell_side_angstrom": 10.68, "positions_angstrom": {"Al": [[3.98, 6.75, 4.16], [4.1, 9.84, 7.7], [0.29, 8.23, 2.3], [2.58, 4.72, 10.34], [0.12, 3.6, 1.16], [8.35, 7.26, 2.52], [8.78, 2.29, 7.53], [2.52, 7.88, 0.87], [2.36, 6.92, 8.09]], "B": [[6.82, 3.9, 3.44], [7.71, 3.52, 5.84], [6.79, 1.52, 3.28], [8.0, 7.69, 5.37]], "N": [[2.11, 6.69, 10.01], [4.17, 4.1, 0.51], [8.78, 10.68, 0.37], [7.65, 0.43, 2.92], [2.24, 3.6, 8.82], [1.89, 7.23, 2.45], [7.08, 4.31, 4.77], [9.33, 4.45, 0.39], [7.79, 6.79, 0.8], [5.13, 6.52, 1.01], [6.46, 9.2, 1.11], [6.47, 7.16, 9.21], [7.58, 6.75, 6.48], [0.57, 4.81, 3.61], [8.2, 0.46, 7.2], [9.85, 7.07, 9.86], [9.04, 8.94, 2.38], [3.5, 5.27, 3.1], [7.05, 3.06, 7.01], [1.83, 2.25, 3.75], [7.64, 7.05, 4.12], [1.12, 0.63, 9.1], [10.17, 2.06, 1.93], [0.86, 8.88, 0.54], [8.6, 8.95, 5.59], [6.72, 4.51, 10.22], [6.14, 1.87, 0.57]], "O": [[4.94, 7.93, 3.26], [2.52, 10.18, 6.87], [0.05, 10.05, 6.76], [8.85, 4.85, 8.39], [9.98, 6.63, 1.96], [3.95, 10.55, 9.25], [0.71, 6.5, 7.39], [6.66, 10.18, 9.24], [5.78, 9.24, 7.06], [7.45, 2.75, 2.98], [0.55, 2.51, 10.47], [0.85, 10.66, 2.41], [2.88, 7.49, 5.31], [10.55, 2.52, 7.75], [5.42, 0.92, 7.23], [0.26, 8.79, 4.07], [6.06, 4.62, 2.57], [3.28, 10.22, 4.08], [3.96, 8.89, 0.93], [5.25, 6.27, 5.42], [8.94, 8.69, 8.19], [9.06, 3.25, 5.84], [3.58, 0.89, 1.4], [10.3, 1.16, 4.49], [3.62, 5.62, 7.72], [1.2, 8.64, 8.56], [3.73, 8.09, 7.9], [1.54, 4.68, 1.18], [5.56, 1.57, 3.8], [8.41, 2.5, 9.47], [1.91, 4.17, 6.18], [5.12, 2.76, 8.99], [4.22, 3.24, 6.69]], "Si": [[2.99, 4.11, 7.36], [9.36, 6.13, 0.53], [0.72, 7.79, 9.93], [6.84, 5.93, 5.11], [6.64, 10.58, 7.65], [8.32, 4.11, 9.71], [4.62, 5.07, 1.86], [5.5, 2.58, 7.44], [5.49, 3.27, 10.48], [5.2, 8.12, 1.7], [0.52, 1.42, 3.12], [9.12, 9.76, 6.98], [1.23, 10.16, 7.93], [1.01, 2.36, 8.9], [7.88, 9.97, 1.71], [1.81, 5.53, 2.71], [6.42, 6.16, 10.62]], "Zr": [[0.5, 3.49, 5.01], [9.49, 6.58, 7.75], [9.32, 10.13, 4.08], [8.15, 1.96, 0.93], [5.43, 7.1, 7.43], [0.24, 0.38, 0.43], [3.58, 1.31, 3.28], [7.81, 8.57, 9.97], [2.0, 9.15, 4.99], [4.95, 0.09, 0.17]]}}, "density": {"method": "The volume that VASP's r²SCAN+rVV10 gave after the learned potential's quench.", "known_error": "It was 4% from the measured density (root mean square) in 45 oxide glasses and dense films.", "g_per_cm3": 3.52}, "thermal_conductivity": {"method": "Calculated by the harmonic theory of Allen and Feldman, in r²SCAN+rVV10 without spin, by our plane-wave PAW DFT code. That relaxed the cell's atoms again at its volume, to 0.003 eV/Å, and found its force constants by perturbation theory, at 500 eV and Γ. They were interpolated to 4×4×4 wavevectors, with the long-ranged forces of the Born charges. A mode's diffusivity sums its couplings to the others by the heat flux, and we gave that sum's delta function a Gaussian's standard deviation of 1.5 meV, which is four spacings of the lower half of the modes. The modes have Bose–Einstein statistics, and the structure is frozen at every temperature. Anharmonicity, the long free paths of sound waves, any electrons' heat and a film's interfaces are left out.", "known_error": "It usually reads low, and it failed its check on films. For about 55 bulk oxide glasses at room temperature, it gave a median 0.8 of the measured value, and 0.65 to 1.1 for eight in ten. About a quarter of those were measured as diffusivities, which we multiplied by our own heat capacities. For 19 oxide and nitride films the median was 0.8 too, but that range was 0.5 to 1.6, and it predicted the changes between one laboratory's films no better than assuming none. In–Zn and In–Ga–Zn oxides read 0.45 to 0.75, and no oxide of Hf or Zr could be checked. Other temperatures are nearly unchecked, and the cold values can be much lower still, as Si₃N₄'s was at 100 K.", "at_300_k_w_per_m_k": 0.885, "along_x_y_and_z_at_300_k_w_per_m_k": [0.947, 0.942, 0.765], "by_temperature_w_per_m_k": {"100 K": 0.389, "150 K": 0.57, "200 K": 0.706, "250 K": 0.808, "300 K": 0.885, "400 K": 0.988, "500 K": 1.05, "600 K": 1.09}}, "dielectric_response": {"method": "Perturbation theory in r²SCAN+rVV10 by our DFT code, on a shifted 2×2×2 mesh, with the ions' part from the harmonic modes at Γ. One soft mode can dominate that part in a cell.", "known_error": "These weren't themselves checked against measurements. In 356 oxide cells both constants were a median 2% above those of a method in VASP, whose static constant erred by about 25% against measured oxides. That one was 1.6 to 1.8 times too high for five of nine films with much La or Zr, and only 0.4 to 0.6 of the four highest measured constants, those of Nb₂O₅, SrTa₂O₆, LaLuO₃ and a bismuth borate.", "electronic_dielectric_constant": 3.84, "static_dielectric_constant": 10.8, "mean_born_charges_e": {"Al": 2.95, "B": 2.25, "N": -2.45, "O": -2.08, "Si": 3.19, "Zr": 4.51}}, "run_times": ["r²SCAN+rVV10 relaxation, perturbation theory with a field and Allen–Feldman sums in our DFT code (100 atoms): 466 s on 16 vCPUs (AMD EPYC)."]}